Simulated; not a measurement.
{"formula": "SrCaAuAs", "space_group": "F-43m", "property": "spin–orbit splittings at the band edges", "method": {"name": "r²SCAN with spin–orbit coupling", "program": "dft", "known_error": "In our tests on 11 semiconductors with no atom heavier than tellurium, r²SCAN's split-off energies were typically 5% under the measured ones (in Carrier and Wei, arXiv:cond-mat/0403409), while its gaps are usually too narrow, and its spin splittings have had only one test against measurement (Sakano et al., arXiv:1205.3005)."}, "notes": ["The bands, and so the gap, were made self-consistent with spin–orbit coupling, with no atom moved.", "Coordinates of k are in the reciprocal axes of the conventional cell."], "caution": "The crystal's structure or ground state is in some doubt; see the notes after the results.", "values": {"r²SCAN_gap_without_the_coupling_eV": 0.61, "r²SCAN_gap_with_the_coupling_eV": 0.52, "valence_top_at": "L", "conduction_bottom_at": "near k = (0.51, 0.49, 0.49)", "valence_spin_splitting_meV": 0, "valence_spin_splitting_coefficient_α_eV_Å": 0.38, "conduction_spin_splitting_meV": 31, "conduction_spin_splitting_coefficient_α_eV_Å": 1.1}, "structure": {"cell": {"a": 7.382}, "sites": [["Sr", "4a", 0, 0, 0], ["Ca", "4b", 0.5, 0.5, 0.5], ["Au", "4c", 0.25, 0.25, 0.25], ["As", "4d", 0.75, 0.75, 0.75]], "relaxed_in": "r²SCAN+rVV10", "starting_structure": "a calculated one from the Alexandria database"}, "ground_state": {"method": "r²SCAN+rVV10", "program": "dft", "energy_above_hull_meV_per_atom": 81, "magnetic_order": "none"}, "notes_on_the_results": {"notes": ["Without the coupling, neither edge is a threefold level that lies clear of the other bands, so no split-off energy is given.", "Spins at the valence edge: the band's two branches lie within 1 meV of each other. Near L they part by 2αk, with a linear coefficient α of 0.38 eV Å across [1 1 1] and next to nothing along it. The spins circle round the point at right angles to k, in Rashba's pattern. Their component along any one axis makes up at most 50% of their squared length, with each direction of k weighted by its splitting squared. The points that are equivalent to it, or nearly, have other axes, and over them all the share is 33%. Rashba's pattern makes up 100% of the spins' squared length, with the same weights.", "Spins at the conduction edge: the band's two branches lie 31 meV apart. The edge lies 0.015 Å⁻¹ from L, where time reversal makes them meet, and 9.1 meV lower than the band there. Near L they part by 2αk, with a linear coefficient α of 1.10 eV Å across [1 1 1] and next to nothing along it. The spins circle round the point at right angles to k, in Rashba's pattern. Their component along any one axis makes up at most 50% of their squared length, with each direction of k weighted by its splitting squared. The points that are equivalent to it, or nearly, have other axes, and over them all the share is 33%. Rashba's pattern makes up 100% of the spins' squared length, with the same weights.", "The remaining notes are on the crystal's structure and ground state.", "At its size, the gap in r²SCAN+rVV10 is typically 20 to 40% too narrow, by our tests, and can be under half the real one."]}, "run_times": {"this_property": ["r²SCAN single point, 2 runs (4 atoms): 6 s (5×5×5 k-mesh) and 6 s (7×7×7 k-mesh) on 4 vCPUs (AMD EPYC).", "r²SCAN single point with band energies, 3 runs (4 atoms, 6×6×6 k-mesh): from 5 s (bands at 9 k-points) to 8 s (bands at 53 k-points) on 4 vCPUs (AMD EPYC), summing to 19 s.", "r²SCAN+SOC single point with band energies (4 atoms, 5×5×5 k-mesh, with a search for the band edges over many further k-points): 9 s on 16 vCPUs (AMD EPYC).", "Together these used 4.5 vCPU-minutes."]}}